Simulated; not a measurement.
{"formula": "La3Ni4Ge2", "space_group": "C2/m", "property": "orbital make-up of the electronic states", "method": {"name": "r²SCAN, with Löwdin's projections of the states", "program": "our DFT code", "known_error": "In our tests on 61 crystals, our DFT code and VASP agreed within 0.05 eV on a centre and 1 point on a share nine times in ten, but another choice of orbitals often changes a share by 10 to 60% of itself, and typically moves a centre by 0.1 eV, or by 0.3 for an early metal's d and 0.7 for a metal's p."}, "notes": ["Our DFT code projects the states on free atoms' orbitals, made orthogonal by Löwdin's method, and our own script averages over energy, so counts and shares are approximate.", "A shell's centre is the mean energy of the middle 80% of its filled states, over all its element's atoms, and its marks are the means around their 10% and 90% points. Its count includes its share of the bonds, so a formally empty shell has one too.", "Energies are from the Fermi level, and states are counted down to −12 eV, or −17 for La 5d, Ge 4s and Ge 4p. A shell may have gaps between its marks, so its centre is a mean and needn't be a level. Weight in a distant band can pull a mark far out, and the centre too.", "Densities of states are of both spins, and are converged to about 5%, except beside narrow peaks and in dips. Those at the Fermi level are averaged over about 0.1 eV, so beside a steep edge they take in its tail.", "The rest of the states lies in shells that aren't named, such as most elements' outer s, or in no orbital, as between the atoms. Most metals' empty p shells aren't projected on, so their neighbours' counts and shares take in part of that weight.", "The d shell of La is wide enough to take in part of the neighbours' states, so its weight in the filled states and at the Fermi level can be too high.", "The f shell of La is empty in the free atom, so its count is mixed in from other states, and its weight in the filled states and at the Fermi level depends much on the projection."], "values": {"filled_shells": {"La 5d": {"electrons_per_atom": 2.2, "centre_eV": -2.2, "lower_mark_eV": -6.1, "upper_mark_eV": -0.4}, "La 4f": {"electrons_per_atom": 0.2, "centre_eV": -1.46, "lower_mark_eV": -3.5, "upper_mark_eV": -0.2}, "Ni 3d": {"electrons_per_atom": 8.9, "centre_eV": -1.72, "lower_mark_eV": -2.7, "upper_mark_eV": -0.7}, "Ge 4s": {"electrons_per_atom": 1.4, "centre_eV": -8.62, "lower_mark_eV": -9.1, "upper_mark_eV": -5.5}, "Ge 4p": {"electrons_per_atom": 3.1, "centre_eV": -2.47, "lower_mark_eV": -4.8, "upper_mark_eV": -0.3}}, "states_at_the_fermi_level_per_eV_per_atom": 0.77, "mean_states_per_eV_per_atom_in_ranges_from_the_fermi_level": {"−1.5 to 0 eV": 1.46, "−0.3 to 0 eV": 0.93, "0 to 0.3 eV": 0.63, "0 to 1.5 eV": 0.8}, "shares_at_the_fermi_level_percent": {"Ni 3d": 39, "La 5d": 23, "Ge 4p": 22, "La 4f": 4, "Ge 4s": 1, "the rest": 11}, "states_at_the_fermi_level_per_eV_per_atom_of_its_element": {"La 5d": 0.53, "La 4f": 0.093, "Ni 3d": 0.66, "Ge 4s": 0.037, "Ge 4p": 0.76}}, "structure": {"cell": {"a": 11.1, "b": 4.087, "c": 8.294, "beta": 100.84}, "sites": [["La", "2a", 0, 0, 0], ["La", "4i", 0.3364, 0, 0.3288], ["Ni", "4i", 0.0542, 0, 0.3897], ["Ni", "4i", 0.2766, 0, 0.941], ["Ge", "4i", 0.3873, 0, 0.7181]], "relaxed_in": "r²SCAN", "starting_structure": "a calculated one from the Alexandria database"}, "ground_state": {"method": "r²SCAN", "program": "our DFT code", "energy_above_hull_meV_per_atom": 64, "magnetic_order": "none"}, "notes_on_the_results": {"notes": ["Within 1.5 eV of the Fermi level the density of states, per eV and atom and averaged over about 0.1 eV, is highest (2.75) at −1.35 eV. It stays above half of that from −2.78 to −1.12 eV, which reaches beyond those 1.5 eV. Within 1.5 eV of the Fermi level it is lowest (0.57) at the upper end of that range."]}, "run_times": {"this_property": ["Our DFT code, r²SCAN single point with density of states (9 atoms, 405 k-points, 2,312-point k-mesh for the density of states): 55 s on 16 vCPUs (AMD EPYC)."]}}